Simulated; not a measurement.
{"material": "amorphous La₀.₉Zr₀.₁O₀.₉₄N₀.₄ on GaN", "family": "amorphous insulators on GaN and silicon carbide", "design": {"channel": "GaN", "host": "La", "guest": "Zr", "share": 0.1, "nitrogen": 0.3}, "what": "one cell of amorphous La₀.₉Zr₀.₁O₀.₉₄N₀.₄", "formula": "La36Zr4N16O38", "method": "Quenched from the melt with the learned potential PET-MAD, which also gave the vibrations, and relaxed with its cell in r²SCAN (our DFT code). The gap with vibrations is from one snapshot, so its difference from the gap at rest is noisy. A gap is at Γ. It passes over one filled level for every 20 anions, and up to as many empty ones that are spread over fewer than ten atoms. The optical permittivity is from r²SCAN in VASP.", "check_against_measurements": {"summary": "Barriers for holes were compared with 18 photoemission values from three groups, mostly of simple oxides on GaN. A change of insulator within one group's values was 0.63 eV off, against 1.03 eV for predicting no change, but among the metal oxides alone it was hardly better than predicting no change. Barriers for electrons failed the same check (1.6 eV off, no better than no change), and oxynitrides, the interface's own dipole and the other properties are unchecked.", "properties": {"barrier for holes": {"bar": "missed, with an error in a change of 0.63 eV, where 0.5 was allowed and predicting no change gives 1.03", "least_change_taken_as_resolved": "0.65 eV"}}, "failed": {"barrier for electrons": "an error in a change of 1.63 eV, against a bar of 0.50 and 1.60 for predicting no change"}}, "known_limit": "Against 12 measured cases on GaN and SiC, ten of this method's conduction edges were within about 0.8 eV, as often high as low. MgO's was about 3 eV too low, and that of an oxide of Al and Ti 1.5 eV too high. So a change in the barrier for electrons between insulators was no better than predicting none.", "caveats": ["By our own rule, a cell is partly crystallised if its cations' strongest Bragg peak is over half a perfect crystal's. Glassy ones have 0.15 to 0.4 of it, and some lie between.", "The hybrid's gaps of these glasses can miss those of real films by about 2 eV either way. Silica's is 9.9 eV against a measured 8.9 (Afanas'ev and Stesmans, 2000), and MgO's barriers on GaN are 2.3 eV for holes and 0.1 for electrons, against a measured 1.2 and 2.8 (Supardan and colleagues, 2019)."], "quench_ps": 13.8, "partly_crystallised": false, "density_g_cm3": 5.718, "optical_permittivity_zz": 4.966, "gap_ev": {"r2scan": 2.132, "hse06": 2.847, "dielectric_dependent_pbe0": 3.233, "dielectric_dependent_pbe0_with_vibrations": 3.259}, "cations": {"La": {"anions_around": 5.583, "median_bond_angstrom": 2.452}, "Zr": {"anions_around": 4.75, "median_bond_angstrom": 2.088}}, "largest_force_left_ev_angstrom": 0.034, "structure_from_learned_potential": {"lattice_angstrom": [[12.132, 0.0, 0.0], [0.0, 12.132, 0.0], [0.0, 0.0, 12.132]], "sites_fractional": [["La", 0.3361, 0.5491, 0.5803], ["La", 0.6274, 0.0607, 0.6068], ["La", 0.4514, 0.9908, 0.0912], ["La", 0.0825, 0.6279, 0.4782], ["Zr", 0.8442, 0.8731, 0.0248], ["La", 0.8058, 0.357, 0.2153], ["La", 0.2847, 0.5549, 0.2511], ["La", 0.9901, 0.7502, 0.7404], ["N", 0.9822, 0.9516, 0.0693], ["La", 0.2107, 0.2276, 0.9043], ["N", 0.6172, 0.9981, 0.8033], ["O", 0.3952, 0.8722, 0.8877], ["La", 0.2812, 0.7529, 0.0007], ["La", 0.2652, 0.0759, 0.5653], ["N", 0.3855, 0.4511, 0.7528], ["N", 0.6951, 0.5426, 0.1534], ["O", 0.9051, 0.3092, 0.6589], ["La", 0.8188, 0.5693, 0.0122], ["N", 0.2435, 0.0239, 0.7506], ["Zr", 0.3205, 0.4749, 0.9159], ["La", 0.0864, 0.4329, 0.0798], ["N", 0.8918, 0.3728, 0.9525], ["La", 0.5166, 0.7674, 0.4951], ["O", 0.6699, 0.2423, 0.6484], ["O", 0.3511, 0.8993, 0.5179], ["La", 0.5006, 0.3133, 0.089], ["La", 0.3004, 0.8178, 0.7121], ["O", 0.2373, 0.5696, 0.0605], ["La", 0.2904, 0.8501, 0.3377], ["La", 0.4751, 0.2067, 0.3702], ["O", 0.1585, 0.4538, 0.5426], ["La", 0.9517, 0.0947, 0.7019], ["O", 0.8762, 0.9283, 0.3293], ["La", 0.2196, 0.144, 0.1936], ["O", 0.3838, 0.8089, 0.1623], ["O", 0.6475, 0.874, 0.5879], ["La", 0.4185, 0.0494, 0.8301], ["La", 0.7917, 0.2637, 0.489], ["O", 0.9155, 0.6963, 0.4409], ["La", 0.6726, 0.8157, 0.7857], ["O", 0.9818, 0.9, 0.6287], ["O", 0.3256, 0.3337, 0.0149], ["O", 0.9267, 0.5072, 0.1692], ["O", 0.8582, 0.8292, 0.8661], ["N", 0.1633, 0.419, 0.8742], ["O", 0.9729, 0.5713, 0.6511], ["N", 0.4182, 0.1333, 0.2069], ["N", 0.8153, 0.1572, 0.8579], ["O", 0.4644, 0.3925, 0.4832], ["O", 0.0416, 0.1445, 0.8654], ["La", 0.8259, 0.8575, 0.5163], ["La", 0.4987, 0.3252, 0.6534], ["O", 0.2711, 0.2004, 0.4021], ["O", 0.0815, 0.1588, 0.5628], ["La", 0.5377, 0.6201, 0.0761], ["O", 0.6698, 0.6618, 0.4278], ["N", 0.2764, 0.0566, 0.0178], ["O", 0.393, 0.6339, 0.4102], ["Zr", 0.6839, 0.0797, 0.9357], ["Zr", 0.9229, 0.2109, 0.9849], ["O", 0.7958, 0.1902, 0.0989], ["N", 0.7795, 0.4455, 0.3992], ["N", 0.1489, 0.9757, 0.3049], ["La", 0.0607, 0.4169, 0.7113], ["O", 0.456, 0.4943, 0.1979], ["O", 0.5358, 0.1509, 0.9733], ["O", 0.6438, 0.1185, 0.4087], ["O", 0.4414, 0.1404, 0.6314], ["O", 0.1886, 0.6917, 0.6161], ["O", 0.0857, 0.2386, 0.0615], ["N", 0.4564, 0.6946, 0.6569], ["O", 0.8701, 0.7385, 0.1211], ["O", 0.1572, 0.7141, 0.3134], ["La", 0.7714, 0.3341, 0.791], ["La", 0.7867, 0.5635, 0.5691], ["O", 0.3889, 0.6376, 0.9132], ["O", 0.6638, 0.6649, 0.9282], ["N", 0.7024, 0.9628, 0.0607], ["La", 0.813, 0.6313, 0.2866], ["O", 0.151, 0.7922, 0.8557], ["La", 0.1239, 0.3165, 0.4139], ["La", 0.9994, 0.0588, 0.4178], ["La", 0.7607, 0.0695, 0.2455], ["La", 0.0209, 0.8444, 0.2279], ["N", 0.896, 0.1979, 0.335], ["O", 0.6625, 0.4708, 0.6913], ["N", 0.1715, 0.4038, 0.2579], ["O", 0.6047, 0.3145, 0.261], ["La", 0.5747, 0.4891, 0.3528], ["O", 0.5123, 0.4625, 0.9643], ["O", 0.8019, 0.7311, 0.6666], ["La", 0.1261, 0.9748, 0.9237], ["La", 0.5379, 0.5772, 0.7942], ["O", 0.8305, 0.062, 0.555]]}, "structure_after_r2scan": {"lattice_angstrom": [[11.989, -0.108, 0.079], [-0.108, 12.562, -0.346], [0.079, -0.346, 11.961]], "sites_fractional": [["La", 0.3395, 0.5274, 0.5634], ["La", 0.6144, 0.0624, 0.5933], ["La", 0.4746, 0.9604, 0.12], ["La", 0.088, 0.612, 0.4516], ["Zr", 0.8323, 0.8529, 0.0367], ["La", 0.7971, 0.3509, 0.2207], ["La", 0.287, 0.5933, 0.2258], ["La", 0.9924, 0.7478, 0.7306], ["N", 0.9621, 0.9401, 0.1018], ["La", 0.2088, 0.2359, 0.9039], ["N", 0.6088, 0.005, 0.8104], ["O", 0.4258, 0.8441, 0.8593], ["La", 0.2955, 0.7674, 0.984], ["La", 0.2679, 0.0849, 0.5872], ["N", 0.3841, 0.4697, 0.7468], ["N", 0.6788, 0.5335, 0.1585], ["O", 0.8921, 0.2967, 0.6583], ["La", 0.7925, 0.5442, 0.0066], ["N", 0.3297, 0.1515, 0.7569], ["Zr", 0.2978, 0.4861, 0.9002], ["La", 0.0689, 0.4458, 0.071], ["N", 0.892, 0.3661, 0.9624], ["La", 0.5198, 0.7573, 0.4833], ["O", 0.6389, 0.2383, 0.661], ["O", 0.3458, 0.9061, 0.5493], ["La", 0.5252, 0.3592, 0.0655], ["La", 0.3125, 0.7933, 0.6937], ["O", 0.2097, 0.5877, 0.0292], ["La", 0.297, 0.8791, 0.3535], ["La", 0.4653, 0.2024, 0.3536], ["O", 0.1575, 0.4352, 0.5238], ["La", 0.935, 0.0996, 0.7153], ["O", 0.8796, 0.943, 0.3548], ["La", 0.2109, 0.0928, 0.1943], ["O", 0.4043, 0.7859, 0.1625], ["O", 0.6382, 0.8798, 0.5819], ["La", 0.4184, 0.0383, 0.8744], ["La", 0.7744, 0.2733, 0.4943], ["O", 0.9316, 0.717, 0.4234], ["La", 0.6272, 0.8237, 0.7795], ["O", 0.9836, 0.9114, 0.6454], ["O", 0.3474, 0.3601, 0.9788], ["O", 0.9094, 0.5002, 0.1642], ["O", 0.913, 0.8379, 0.8888], ["N", 0.1517, 0.4037, 0.8594], ["O", 0.9706, 0.5653, 0.638], ["N", 0.3908, 0.0304, 0.2679], ["N", 0.8129, 0.1551, 0.8667], ["O", 0.4615, 0.3852, 0.4905], ["O", 0.0454, 0.1232, 0.8847], ["La", 0.8294, 0.8629, 0.5291], ["La", 0.4601, 0.2996, 0.668], ["O", 0.2716, 0.2371, 0.3099], ["O", 0.0935, 0.1669, 0.5971], ["La", 0.5483, 0.6569, 0.0922], ["O", 0.6677, 0.6583, 0.4237], ["N", 0.2777, 0.9813, 0.0267], ["O", 0.4059, 0.6138, 0.3992], ["Zr", 0.6847, 0.0773, 0.9514], ["Zr", 0.9228, 0.2143, 0.992], ["O", 0.7962, 0.1816, 0.1035], ["N", 0.7723, 0.4414, 0.4], ["N", 0.1398, 0.9796, 0.3325], ["La", 0.0535, 0.4012, 0.6838], ["O", 0.45, 0.5039, 0.1759], ["O", 0.5373, 0.1439, 0.0055], ["O", 0.653, 0.1329, 0.3959], ["O", 0.4377, 0.1532, 0.5352], ["O", 0.2005, 0.6722, 0.5983], ["O", 0.0814, 0.2574, 0.0805], ["N", 0.4789, 0.6916, 0.6503], ["O", 0.849, 0.7306, 0.1356], ["O", 0.1719, 0.7351, 0.3152], ["La", 0.7537, 0.3291, 0.8015], ["La", 0.7833, 0.5695, 0.572], ["O", 0.4204, 0.6167, 0.9486], ["O", 0.6666, 0.6858, 0.9367], ["N", 0.695, 0.954, 0.064], ["La", 0.8135, 0.619, 0.2883], ["O", 0.1639, 0.8011, 0.8416], ["La", 0.1192, 0.3333, 0.3578], ["La", 0.9991, 0.081, 0.4402], ["La", 0.7792, 0.0654, 0.2502], ["La", 0.0116, 0.8379, 0.2605], ["N", 0.9041, 0.208, 0.3458], ["O", 0.6862, 0.4728, 0.6909], ["N", 0.1381, 0.4879, 0.2795], ["O", 0.5878, 0.3179, 0.2433], ["La", 0.5601, 0.4853, 0.3466], ["O", 0.6292, 0.4338, 0.9239], ["O", 0.8001, 0.7399, 0.6745], ["La", 0.0798, 0.9519, 0.9445], ["La", 0.5506, 0.5688, 0.7951], ["O", 0.8149, 0.0616, 0.5657]]}, "run_times": ["r²SCAN and HSE06 on the channel's crystal in our DFT code (4 atoms): 11 s on 16 vCPUs (Intel Xeon).", "melt, quench and vibrations of the glass with PET-MAD, 6 runs (94 atoms): 855 to 1,667 s each on 4 vCPUs (AMD EPYC, Intel Xeon).", "r²SCAN relaxation of the glass in our DFT code, 6 runs (94 atoms): 215 to 1,135 s each on 16 vCPUs (AMD EPYC, Intel Xeon).", "levels of the glass in our DFT code, once with HSE06 and twice with dielectric-dependent PBE0, 6 runs (94 atoms): 375 to 855 s each on 16 vCPUs (AMD EPYC, Intel Xeon).", "melt and quench of the insulator on the channel with PET-MAD, 10 runs (272 atoms): 730 to 1,645 s each on 16 vCPUs (AMD EPYC, Intel Xeon).", "r²SCAN relaxation of the stack in our DFT code, 10 runs (362 atoms): 528 to 1,368 s each on 16 vCPUs (AMD EPYC)."]}